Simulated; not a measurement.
{"formula": "Ca8Zn3CoSi8O28", "space_group": "P-4", "property": "relaxed structure and formation energy", "method": {"name": "r²SCAN+U (U = 2.3 eV on Co)", "program": "dft", "known_error": "On oxides and halides with a U in our tests, it missed measured formation enthalpies by 0.03 eV per atom and volumes by 1% on average. Its competing phases and elements may have used any of our builds. Put on one zero, their energies agreed within 0.13 meV per atom in nine of ten, but about one magnetic run in fifty ended in another state."}, "notes": ["A learned potential took the relaxation's first steps, and DFT finished it. No distortion of lower symmetry was looked for, except any that an order of spins or orbitals brings, so the crystal may be unstable against one.", "The hull is built from a list of measured and predicted phases of these elements, in the same method. Most of those were relaxed by a learned potential and then loosely by DFT, which in a few left the potential's cell as it was.", "The energies of the metals with a U, and of O₂, F₂ and Cl₂, each have a shift that is fitted to measured formation enthalpies.", "A label such as Ca1 counts that element's sites, in the structure's order.", "Our list of phases has no other structure of this formula, so none was compared.", "The relaxed crystal is itself among the listed phases, one from the Materials Project.", "In our tests on oxides, the gap in r²SCAN with a U missed measured ones by 0.5 eV on average, and was about as often too wide as too narrow.", "r²SCAN+U can choose the wrong magnetic order, or give one to a crystal that really has none."], "caution": "Some of these results are doubtful; see the notes after them.", "structure": {"cell": {"a": 11.052, "c": 4.994}, "sites": [["Ca", "4h", 0.0815, 0.2501, 0.4963], ["Ca", "4h", 0.2497, 0.5818, 0.5017], ["Zn", "1a", 0, 0, 0], ["Zn", "2g", 0, 0.5, -0.0006], ["Co", "1c", 0.5, 0.5, 0], ["Si", "4h", 0.1089, 0.7501, 0.0656], ["Si", "4h", 0.2494, 0.3908, 0.9316], ["O", "4h", 0.0519, 0.6336, 0.2196], ["O", "4h", 0.0506, 0.8659, 0.2197], ["O", "4h", 0.1085, 0.75, 0.7457], ["O", "4h", 0.1331, 0.4483, 0.7777], ["O", "4h", 0.2489, 0.2496, 0.8163], ["O", "4h", 0.2501, 0.3924, 0.2514], ["O", "4h", 0.3655, 0.4476, 0.7761]], "relaxed_in": "r²SCAN+U (U = 2.3 eV on Co)", "before_relaxation": {"source": "a calculated one from the Materials Project", "space_group": "P-4", "cell": {"a": 11.201, "c": 5.044}, "sites": [["Ca", "4h", 0.0815, 0.2499, 0.4936], ["Ca", "4h", 0.2501, 0.5816, 0.5065], ["Zn", "1a", 0, 0, 0], ["Zn", "2g", 0, 0.5, 0.0002], ["Co", "1c", 0.5, 0.5, 0], ["Si", "4h", 0.1095, 0.75, 0.0626], ["Si", "4h", 0.2499, 0.3904, 0.9368], ["O", "4h", 0.0512, 0.6348, 0.2182], ["O", "4h", 0.0512, 0.8652, 0.2183], ["O", "4h", 0.1093, 0.75, 0.7431], ["O", "4h", 0.1346, 0.4486, 0.7815], ["O", "4h", 0.2499, 0.2499, 0.8181], ["O", "4h", 0.2503, 0.3909, 0.2565], ["O", "4h", 0.365, 0.4487, 0.7812]]}}, "values": {"formation_energy_eV_per_atom": -3.06, "energy_above_hull_meV_per_atom": 9, "band_gap_eV": 3.65, "density_g_per_cm3": 3.4, "volume_Å3_per_atom": 12.71, "magnetic_order": "ferromagnetic", "kind_of_order_is_decided_in_this_method": false, "net_moment_μB_per_formula_unit": 3.0, "dimensions_of_bonding": 3, "is_polar": false, "nearest_neighbours_Å": {"Si–O": 1.6, "Zn–O": 1.93, "Co–O": 1.95, "Ca–O": 2.38}, "neighbours": {"Ca1 and Ca2": "8 O at 2.38 to 2.73 Å", "Zn1 and Zn2": "4 O at 1.93 Å [ZnO₄ tetrahedron]", "Co": "4 O at 1.95 Å [CoO₄ tetrahedron]", "Si1 and Si2": "4 O at 1.60 to 1.66 Å [SiO₄ tetrahedron, angles 101 to 118°]", "O1 and O4": "1 Si at 1.63 Å, 1 Zn at 1.93 Å (Si–O–Zn 117°) and 2 Ca at 2.40 to 2.66 Å", "O2": "1 Si at 1.63 Å, 1 Zn at 1.93 Å (Si–O–Zn 117°) and 2 Ca at 2.38 and 2.69 Å", "O3 and O6": "1 Si at 1.60 Å and 3 Ca at 2.44 to 2.73 Å", "O5": "2 Si at 1.66 Å (139° apart) and 2 Ca at 2.44 and 2.45 Å", "O7": "1 Si at 1.63 Å, 1 Co at 1.95 Å (Si–O–Co 116°) and 2 Ca at 2.39 and 2.65 Å"}, "shortest_distances_of_other_pairs_Å": {"Ca–Si": 3.01, "Zn–Si": 3.03, "Co–Si": 3.04, "Si–Si": 3.12, "Ca–Ca": 3.72, "Ca–Zn": 3.82, "Ca–Co": 3.83}, "lowest_mixture_of_other_formulas": [{"formula": "CaSiO3", "space_group": "P-1", "share_of_atoms": 0.833, "formation_energy_eV_per_atom": -3.365, "structure_is_from": "the Materials Project"}, {"formula": "ZnO", "space_group": "P6_3mc", "share_of_atoms": 0.125, "formation_energy_eV_per_atom": -1.71, "structure_is_from": "the Materials Project"}, {"formula": "CoO", "space_group": "P6_3mc", "share_of_atoms": 0.042, "formation_energy_eV_per_atom": -1.233, "structure_is_from": "the Materials Project"}], "energy_above_that_mixture_meV_per_atom": 9}, "notes_on_the_results": {"notes": ["The lowest orders that were compared lie within 1 meV per magnetic atom of each other, so in this method the crystal would order only below about 10 K, if at all, unless other pairs of spins couple more strongly.", "Through its 8 O, Ca1 shares a face with 1 Ca, edges with 4 Ca and 3 Si, and corners with 4 Zn and 3 Si. Through its 8 O, Ca2 shares a face with 1 Ca, edges with 4 Ca and 3 Si, and corners with 2 Zn, 2 Co and 3 Si. Through its 4 O, each Zn shares corners with 8 Ca and 4 Si. Through its 4 O, Co shares corners with 8 Ca and 4 Si. Through its 4 O, Si1 shares edges with 3 Ca, and corners with 3 Ca, 2 Zn and 1 Si (Si–O–Si 139°). Through its 4 O, Si2 shares edges with 3 Ca, and corners with 3 Ca, 1 Zn, 1 Co and 1 Si (Si–O–Si 139°).", "The formation energy is relative to fcc Ca, hcp Zn, Co's fitted energy, diamond Si and O₂'s fitted energy.", "The CoO in the mixture lies 4 meV per atom below its usual form, which is in space group Fm-3m (COD 1533087).", "The magnetic order is undecided, since the lowest states are too close to rank with confidence.", "Occupations of the d shells' natural orbitals, out of 1 for each spin, with U = 2.3 eV on Co: Co, majority 1.00 × 2, 0.99 × 3 and minority 1.00 × 2, 0.10, 0.09 × 2.", "The electrons with a U may settle in several states, and this is the lowest that a search found in this cell.", "Whether the band gap is direct is left open, since the calculated cell is nearly 2 copies of a smaller one, whose bands it folds together."]}, "run_times": {"relaxation_and_ground_state": ["The learned potential PET-OMat, first guess at the structure, which DFT may not use (48 atoms): 11 s on 4 vCPUs (Intel Xeon).", "r²SCAN+U single point, 16 runs (spin-polarised): from 23 s (48 atoms, 16 k-points, light settings) to 1.8 min (96 atoms, 32 k-points) on 16 vCPUs (AMD EPYC), summing to 10 min.", "r²SCAN+U single point, 2 runs (48 atoms, 8 k-points, spin-polarised, light settings): 28 to 41 s each on 4 vCPUs (AMD EPYC).", "r²SCAN+U search for the lowest filling of the orbitals, 2 runs (48 atoms, 4 k-points, spin-polarised, light settings): 61 to 62 s each on 4 vCPUs (AMD EPYC).", "r²SCAN+U relaxation (48 atoms, 16 k-points, spin-polarised, 6 steps): 56 s on 16 vCPUs (AMD EPYC).", "r²SCAN+U single point (48 atoms, 16 k-points, light settings): 60 s on 4 vCPUs (AMD EPYC).", "r²SCAN+U single point with band energies, 2 runs (48 atoms, 64 k-points, spin-polarised): 58 s (bands at 6 k-points) and 86 s (bands at 27 k-points) on 16 vCPUs (AMD EPYC).", "Together these used 4.0 vCPU-hours."]}}